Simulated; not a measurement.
{"formula": "BaSiO3", "space_group": "R-3m", "property": "point defect", "of": {"defect": "Cl on O's site", "site": ["O", "18h", 0.1413, 0.8587, 0.5583]}, "method": {"name": "r²SCAN supercell at one k-point, searched from several starting structures in PBEsol, relaxed in VASP, given its energies by single points in our DFT code, corrected for its size, and set against HSE06's band edges", "program": "VASP 6.6.1 for the supercells' structures, with our DFT code for their energies, our DFT code for the band edges and the permittivity, and pydefect 0.10.1 for the correction", "known_error": "Twenty donors' levels were 0.15 eV from measured ones on average, but the seven deeper than 0.1 eV were 0.4 off and the worst 1.4; formation energies were 0.5 eV off for Schottky and Frenkel pairs, nearly all in halides, and a like calculation of neutral oxygen vacancies was 0.8 eV off. All those tests but the oxygen vacancies' had VASP's energies for the supercells, and not our DFT code's. The cells weren't relaxed again in our DFT code, which would usually change the energies only slightly."}, "notes": ["Charges from +1 to −1 were calculated, in a supercell of 90 atoms whose images lie 10.8 Å apart. There, at one mean-value k-point, away from Γ, VASP relaxed twelve defect structures with PBEsol, and then, with r²SCAN, the best at each charge that the defect held. A relaxation stops, often at its first step in the second functional, once it is predicted to gain under 4 meV more in the first or 8 meV in the second, and that gain is counted. One that runs out of steps may have up to 50 meV left. The size correction (after Kumagai and Oba) uses a static permittivity of 17 to 27 by axis. Of two sites it is on the one that is lowest at a charge of +1, by 0.13 eV in PBEsol. Its other charges were started only there, and on another site its levels may differ.", "The remaining notes are on the crystal's structure and ground state.", "A real form can lie above another if it is made at high pressure or temperature. DFT can also misrank two forms, as r²SCAN puts rutile above anatase, and hcp Co above bcc.", "The gap in r²SCAN is typically 20 to 30% too narrow, by our tests."], "caution": "Some of these results are doubtful; see the notes after them.", "values": {"host_band_gap_eV": 5.31, "stable_charges": [1], "further_charges_may_be_stable": true, "transition_levels": [], "formation_energy_with_fermi_level_at_valence_band_top_eV": {"+1": -0.23}, "formation_energy_with_fermi_level_in_mid_gap_eV": 2.43, "growth_for_these_energies": {"favours_the_defect": "most", "chemical_potentials_from_elements_at_0_K_eV": {"Cl": -3.48, "O": -4.69}, "in_equilibrium_with": ["the phases into which the crystal would decompose, in its place", "elemental Si", "solid Ba₂SiO₄ from the Materials Project", "solid Ba₂Si₃O₈ from the Materials Project", "solid Ba₂SiO₃Cl₂ (structure by analogy)"]}}, "structure": {"cell": {"a": 5.552, "c": 19.967}, "sites": [["Ba", "3a", 0, 0, 0], ["Ba", "6c", 0, 0, 0.2135], ["Si", "3b", 0, 0, 0.5], ["Si", "6c", 0, 0, 0.3806], ["O", "9e", 0.5, 0, 0], ["O", "18h", 0.1413, 0.8587, 0.5583]], "relaxed_in": "r²SCAN", "starting_structure": "a calculated one from the Materials Project"}, "ground_state": {"method": "r²SCAN", "program": "our DFT code", "energy_above_hull_meV_per_atom": 256, "magnetic_order": "none"}, "notes_on_the_results": {"notes": ["Aligned by the mean electrostatic potential, HSE06's valence-band top lies 0.88 eV below r²SCAN's, and its conduction-band bottom 0.17 eV above r²SCAN's, whose gap is 4.26 eV with the supercell's settings. Unless it is said below, a deep level stays put while those edges move, so its depth changes by that edge's shift.", "The formation energies and levels are from single points in our DFT code with r²SCAN, at the same k-point, on the structures that VASP relaxed: the perfect cell's and the defect's at charges of +1, 0 and −1. The elements' energies are our DFT code's too, as the chemical potentials are. The structures, the spins, the orbitals that decide which states count and the relaxation that follows a capture are VASP's. So are r²SCAN's own gap and band edges above.", "At a charge of +1, it has 2 Si at 2.36 to 2.39 Å, 6 O at 2.69 to 2.82 Å and 4 Ba at 2.77 to 2.90 Å, where O had 2 Si at 1.79 to 1.83 Å, 4 O at 2.35 to 2.63 Å and 4 Ba at 2.80 to 2.84 Å, and lies 0.5 Å off the site. At a charge of −1, it has 2 Si at 2.29 to 2.59 Å, 2 O at 2.73 Å and 4 Ba at 2.76 to 2.90 Å, where O had 2 Si at 1.79 to 1.83 Å, 2 O at 2.35 Å and 4 Ba at 2.80 to 2.84 Å, and lies 0.4 Å off the site.", "These energies put the crystal 236 meV per atom above its competing phases of other formulas, so it is taken as level with them, which narrows the chemical potentials' range or fixes them.", "The following capture's numbers are only for information, and aren't settled, since the energy of one of its two charges isn't. At a charge of −1 the defect can capture a hole from the valence-band top, which frees 3.96 eV. The atoms then move, by 2.7 amu^½ Å in mass-weighted distance, and give 1.43 eV to phonons, so the emission peaks at 2.53 eV. Of that relaxation, 0.41 eV is the correction for the cell's size, mostly for the ions' polarisation beyond it. The motion and its forces are only those within the cell. By the forces that set off that motion, the phonons' mean energy is 70 meV, and so the Huang–Rhys factor is 20. That makes the band 0.75 eV wide at half its height in the cold, and 0.80 eV at 300 K. The two states' parabolas cross 1.1 eV up, which is the classical barrier to capture without light. Any error in HSE06's gap passes into these energies. This capture is at the level (0/−1), 3.96 eV above the valence-band top and 1.35 eV below the conduction-band bottom. That isn't among the levels above, since the state at a charge of 0 misses being stable by 0.19 eV where it comes nearest. In that state, with one unpaired electron and 49% of the atoms' spin on one Si, it has 2 Si at 2.32 to 2.47 Å, 2 O at 2.71 Å and 4 Ba at 2.77 to 2.90 Å, where O had 2 Si at 1.79 to 1.83 Å, 2 O at 2.35 Å and 4 Ba at 2.80 to 2.84 Å, and lies 0.4 Å off the site.", "At a charge of −1, but for the move of the conduction-band bottom to HSE06's, electrons are bound hardly more deeply than in the perfect crystal, if at all, and may lie on the host. So that charge isn't counted. Whether a charge more negative than +1 is stable isn't known, since that turns on an energy that this method can't give.", "These numbers aren't settled, and are only for information. With the Fermi level at the valence-band top, the formation energy came out at 4.10 eV at a charge of 0 and 8.06 eV at −1. Counted from the valence-band top, the runs put the level (+1/−1) at 4.14 eV.", "Cl₂ and O₂ are taken as no richer than at 1000 K and 1 bar, and all else is at 0 K. With the Fermi level less than 0.23 eV above the valence-band top its energy is below zero, so it would form until it had pushed the Fermi level back. No growth is in equilibrium with so unstable a crystal. Its own atoms' chemical potentials are on average 0.24 eV higher than those that are used, and one element's may be many times that, which would shift the formation energies, but not the levels. The supercell's shape and volume were held, and the strain around this Cl reaches its images, so the formation energies may be too high or too low.", "Only the nearest neighbours are listed, so longer bonds may be left out. HSE06 often makes so wide a gap too narrow, by a few tenths of an eV or, in the widest, by over 2 eV, so levels may lie further from one edge or both than is given, and one just inside the true gap may be missed. The edges' error also passes into the formation energies of charged states, and of those with a shallow or localised carrier.", "The remaining notes are on the crystal's structure and ground state.", "The crystal lies 256 meV per atom above another structure of this formula, one from the Materials Project in space group C2/c."]}, "run_times": {"this_property": ["Our DFT code, r²SCAN single point (15 atoms, 4×4×4 k-mesh): 9 s on 4 vCPUs (AMD EPYC).", "Our DFT code, HSE06 single point with band energies (15 atoms, 36 k-points, bands at 1 k-point): 25 s on 16 vCPUs (AMD EPYC).", "Our DFT code, r²SCAN single point with band energies (15 atoms, 128 k-points, bands at 4 k-points): 8 s on 4 vCPUs (AMD EPYC).", "Our DFT code, r²SCAN DFPT Γ-point phonons, permittivity and Born charges with their ground state (15 atoms, 4×4×4 k-mesh, further k-points of its own for the field's response): 27 s on 16 vCPUs (AMD EPYC).", "pydefect, finite-size charge corrections, 12 runs: 2 to 4 s each on 4 vCPUs, summing to 33 s.", "Our DFT code, r²SCAN single point, 4 runs (90 atoms, 1 k-point): from 30 s to 2.7 min (spin-polarised) on 4 vCPUs (Intel Xeon), summing to 5.4 min.", "Its runs, timed or not, include those on the perfect crystal, and any on an element, but not those behind its hull of competing phases."]}}